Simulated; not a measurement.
{"formula": "PbSnS2", "space_group": "Pmc2_1", "property": "refractive index and optical absorption", "method": {"name": "r²SCAN+rVV10 by independent particles, moved to HSE06's gap, without excitons, local fields, phonons or spin–orbit coupling", "program": "dft", "known_error": "In our tests on 54 crystals with direct gaps over 1.2 eV, it missed the refractive index measured below the gap by 3% on average, while Abbe numbers were about a quarter too high, and absorption near the edge was often only half the measured."}, "notes": ["Local fields would lower the index and the absorption most for light polarised perpendicular to its layers. In our tests on four layered semiconductors, that index less the one within the layers was 0.2 to 0.6 too high, so a large birefringence may be half the real one, and a small one many times too small or of the wrong sign. If p, d or f levels of Pb form a band edge, spin–orbit coupling mixes them, which can shrink the spread between polarisations.", "The onsets share the error of HSE06's gap. In our tests on 56 compounds of Tl, Pb or Bi, HSE06 without spin–orbit coupling missed the measured gap by 0.5 eV on average, and was usually too wide.", "Coordinates of k are in the reciprocal axes of the conventional cell.", "The remaining notes are on the crystal's structure and ground state.", "Without spin–orbit coupling, the gap in r²SCAN+rVV10 of a compound of Pb, Bi or Po can be far wider than the real one, as it is in PbTe and Bi₂Te₃.", "With spin–orbit coupling a gap in r²SCAN+rVV10 is usually too narrow, so it needn't be nearer the real one than the gap without."], "caution": "Some of these results are doubtful; see the notes after them.", "values": {"refractive_index_at_long_wavelengths": 3.41, "electronic_permittivity": 11.6, "refractive_index_at_589_nm": 4.3, "refractive_index_at_589_nm_by_polarisation": {"along a": 4.5, "along b": 4.26, "along c": 4.15}, "birefringence_at_long_wavelengths": 0.212, "birefringence_at_589_nm": 0.35, "abbe_number": null, "onset_of_direct_absorption_at_1_per_μm_eV": 1.67, "onset_above_band_gap_eV": 0.49, "onset_of_direct_absorption_at_10_per_μm_eV": 2.12, "direct_absorption_at_589_nm_per_μm": 9.7, "efficiency_of_an_ideal_solar_cell_0.5_μm_thick_by_direct_absorption_percent": 19.1}, "structure": {"cell": {"a": 4.054, "b": 4.346, "c": 11.448}, "sites": [["Pb", "2a", 0, 0.1352, 0], ["Sn", "2b", 0.5, 0.3781, 0.2399], ["S", "2a", 0, 0.2323, 0.7568], ["S", "2b", 0.5, 0.2966, 0.461]], "relaxed_in": "r²SCAN+rVV10", "starting_structure": "a calculated one from the Materials Project"}, "ground_state": {"method": "r²SCAN+rVV10", "program": "dft", "energy_above_hull_meV_per_atom": 0, "magnetic_order": "none"}, "notes_on_the_results": {"notes": ["Every transition is moved up by 0.22 eV, which makes the least direct gap 1.58 eV, as in HSE06. The band gap in HSE06 is 1.18 eV, and without phonons nothing is absorbed between the two.", "The transition across r²SCAN+rVV10's least direct gap, at a point near k = (0.34, 0, 0), is allowed: its Kane energy 2|p|²/m is 2.33 eV, as a mean over polarisations (6.3 along a, 0.00 along b and 0.70 along c).", "Some polarisation reaches 1 per μm at 1.60 eV, and at 1.74 eV all of them do, a spread of 0.15 eV. By axis, it is first reached at 1.60 eV along a, 1.73 eV along b and 1.74 eV along c.", "Up to 9 eV, the mean ε₂, smoothed by 0.1 eV, has peaks of 16 at 3.1 eV and 17 at 3.9 eV.", "Light of 589 nm lies above the direct gap, so the index there is the real part of a complex one, which we haven't tested and which can change fast with the wavelength. The mean index rises by 0.1386 from 656 to 486 nm, for an Abbe number of 23.8, which doesn't count, since the crystal absorbs at or near those wavelengths.", "Sunlight (AM1.5G) offers 41.1 mA/cm² above the band gap of 1.18 eV, of which a film 500 nm thick on a mirror, with no reflection at its front, absorbs 23.9 by direct transitions. With only the radiative loss of a perfect absorber with that gap, a film's efficiency would be 19.1%. With so indirect a gap a real film also absorbs with a phonon's help, as silicon does, and could be far more efficient.", "Spin–orbit coupling, which is left out, narrows the least direct gap by 0.41 eV, and may move the onsets by as much. The absorption at 589 nm could then be much stronger. A solar cell's efficiency could be far from this one.", "The remaining notes are on the crystal's structure and ground state.", "Learned potentials relaxed some other structures of this formula and put them higher, and DFT didn't calculate them, so one may still be lower."]}, "run_times": {"this_property": ["HSE06 single point with band energies (8 atoms, 72 k-points, bands at 6 k-points): 14 s on 16 vCPUs (AMD EPYC 9R45).", "r²SCAN+rVV10 single point with independent-particle optics (8 atoms, 80 k-points, 40-point k-mesh for the optics, 78 bands, k·p interpolation between the k-points): 31 s on 4 vCPUs (AMD EPYC).", "r²SCAN+rVV10 single point with independent-particle optics (8 atoms, 80 k-points, 1 k-point for the optics, 13 empty bands): 18 s on 4 vCPUs (AMD EPYC).", "Together these used 7.0 vCPU-minutes."]}}